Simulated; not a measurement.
{"material": "amorphous In₇₆Sn₁₇Hf₇ oxide", "family": "amorphous oxide semiconductors", "design": {"base": "In", "second": "Sn", "second_percent": 17, "third": "Hf", "third_percent": 7, "fourth": null, "fourth_percent": 0}, "nominal_atomic_percent": {"Hf": 2.67, "In": 29.01, "O": 61.83, "Sn": 6.49}, "method": "One cell of this glass, which learned potentials quenched from the melt and DFT then relaxed. One cell's values scatter about the glass's. Springs kept the hot anions from pairing. So fast a quench leaves more disorder than a real glass has, and the composition may really crystallise or unmix. VASP then calculated the cells in r²SCAN+rVV10 at one k-point, without spin. A cell counts as relaxed if no force is over 0.15 eV/Å. A learned potential proposes how the ions follow a strain or a field, and directions in which it slides are pinned. That can leave one cell's modulus a fifth too high. The moduli are Voigt's averages, an upper bound. Neighbours are counted within 1.32 times the cation's usual distance to its three nearest anions, and their means are over the cations. The mean bond length averages each kind of bond's median. The formation energy is from the elements' crystals and molecules, whose runs had their own cutoff and k-meshes, with no correction. The electrons' responses are plain r²SCAN's. ε∞ is from our DFT code, by perturbation theory on a 3×3×3 mesh, with the cells as VASP had relaxed them. The ions' part of κ is VASP's, with Born charges from a finite field at one k-point. The spectrum is VASP's, of independent electrons on a 3×3×3 mesh, with the empty bands raised by HSE06's shift. Tauc's line is fitted where α is 30,000 to 200,000 per cm, and no gap is given where it ends well below the cells' lowest transitions. The index is at 633 nm, from our DFT code's ε∞, with that spectrum's dispersion.", "check_against_measurements": {"summary": "Against measurements on dense films and bulk glasses of oxides and oxynitrides, this method's mean error, and its root-mean-square error in a change, were: density 1% low and 5% (45 cases); Young's modulus 18% low and 21% (29 cases); index 1% high and 3% (34 cases); dielectric constant κ 3% low and 37% (76 cases); Tauc gap 13% low and 23% (31 cases, and 1 with no value). Over amorphous materials of all sorts, they were 1% high and 2% for 50 bond lengths, and 1% high and 13% for 53 coordination numbers. No formation energy or thermal conductivity was compared. Those cases had ε∞ from VASP's finite field at one k-point, so the index and κ with our DFT code's ε∞ haven't been compared with measurements.", "properties": {"density": {"bar": "met", "least_change_taken_as_resolved": "12%"}, "Young's modulus": {"bar": "missed, with an error in a change of 21% (23% among films), against a bar of 11% and 64% for predicting no change", "least_change_taken_as_resolved": "26%"}, "refractive index": {"bar": "missed, with an error in a change of 4.1% among films, against a bar of 3.5% and 19% for predicting no change", "least_change_taken_as_resolved": "7%"}, "dielectric constant κ": {"bar": "missed, with an error in a change of 37% (45% among films), against a bar of 15% and 90% for predicting no change", "least_change_taken_as_resolved": "57%"}, "mean bond length": {"bar": "missed, with an error in a change of 2.7% among films, against a bar of 2% and 22% for predicting no change", "least_change_taken_as_resolved": "4%"}, "mean coordination number": {"bar": "missed, with an error in a change of 13% (15% among films), against a bar of 10% and 69% for predicting no change", "least_change_taken_as_resolved": "17%"}}}, "atoms_in_the_cell": {"Hf": 3, "In": 28, "O": 60, "Sn": 6}, "density_g_per_cm3": 7.011, "youngs_modulus_gpa": 99.525, "mean_coordination": 5.811, "mean_bond_length_angstrom": 2.145, "formation_energy_ev_per_atom": -1.948, "static_dielectric_constant": 16.812, "refractive_index": 2.151, "bulk_modulus_gpa": 103.292, "shear_modulus_gpa": 37.152, "electronic_dielectric_constant": 4.387, "hse06_gap_between_levels_at_gamma_ev": 2.299, "failures": [], "structure_from_the_learned_potential": {"cubic_cell_side_angstrom": 10.876, "positions_angstrom": {"Hf": [[0.035, 5.145, 7.539], [6.395, 9.269, 3.426], [3.09, 5.546, 5.113]], "In": [[5.047, 2.89, 5.58], [4.358, 0.339, 2.078], [0.043, 3.605, 4.877], [9.153, 1.186, 10.45], [1.112, 9.389, 10.852], [9.71, 7.618, 8.792], [0.764, 0.397, 7.904], [3.553, 4.681, 8.492], [8.69, 1.977, 6.447], [6.365, 2.429, 8.65], [3.24, 6.745, 0.338], [5.842, 5.701, 3.059], [8.494, 8.293, 0.902], [8.439, 0.809, 3.389], [8.565, 9.363, 6.342], [8.657, 6.81, 4.069], [5.663, 3.626, 0.599], [4.01, 0.058, 6.625], [6.276, 6.845, 9.181], [8.51, 4.633, 10.25], [0.652, 1.18, 1.928], [7.495, 5.198, 6.712], [2.956, 3.805, 2.287], [0.56, 6.107, 2.156], [3.147, 8.656, 3.332], [4.016, 9.64, 9.571], [3.228, 1.633, 10.223], [8.896, 3.781, 2.537]], "O": [[2.999, 7.347, 6.189], [9.445, 1.77, 1.683], [0.732, 7.059, 7.684], [5.819, 8.658, 10.128], [1.979, 10.215, 6.187], [4.019, 4.474, 6.555], [1.584, 4.084, 8.695], [10.082, 5.17, 3.696], [4.435, 4.146, 4.001], [6.968, 3.209, 6.501], [4.351, 6.148, 9.602], [10.287, 8.234, 10.606], [4.489, 5.26, 1.437], [8.046, 0.937, 8.441], [9.165, 6.35, 7.158], [9.822, 8.254, 5.072], [1.304, 4.941, 5.94], [2.061, 5.31, 3.4], [7.321, 2.72, 10.569], [7.105, 7.488, 2.534], [5.896, 6.578, 7.135], [9.669, 3.806, 6.669], [9.021, 2.617, 4.271], [7.999, 6.753, 10.371], [10.357, 5.504, 9.461], [3.443, 1.543, 5.225], [2.05, 7.748, 1.724], [6.974, 4.718, 8.799], [1.619, 2.492, 0.563], [7.126, 4.499, 1.819], [0.198, 0.29, 9.891], [1.297, 8.321, 4.245], [10.543, 9.489, 7.35], [4.611, 9.56, 4.812], [4.226, 2.324, 1.44], [2.52, 8.271, 9.856], [5.43, 0.503, 9.73], [3.078, 10.711, 0.379], [4.812, 9.133, 2.15], [2.802, 0.455, 8.511], [7.273, 5.426, 4.612], [5.263, 1.55, 7.145], [9.91, 7.512, 2.396], [10.068, 4.653, 1.034], [0.45, 1.703, 6.246], [9.912, 2.967, 9.687], [8.116, 10.257, 0.052], [2.494, 10.847, 3.098], [8.118, 0.275, 5.476], [0.14, 10.101, 1.624], [10.714, 0.215, 4.013], [4.503, 6.935, 4.207], [4.908, 9.323, 7.59], [7.887, 8.759, 8.207], [6.962, 8.405, 5.216], [6.32, 0.413, 3.015], [1.843, 5.149, 0.664], [1.316, 2.544, 3.477], [4.497, 3.201, 9.653], [8.471, 9.649, 2.934]], "Sn": [[1.643, 0.86, 4.766], [0.566, 4.0, 10.475], [10.521, 9.207, 3.349], [1.102, 8.358, 6.272], [6.955, 10.159, 9.315], [5.045, 7.983, 6.051]]}}, "structure_relaxed_by_dft": {"cubic_cell_side_angstrom": 10.87, "positions_angstrom": {"Hf": [[0.047, 5.149, 7.531], [6.393, 9.255, 3.427], [3.087, 5.546, 5.103]], "In": [[5.041, 2.884, 5.573], [4.357, 0.348, 2.083], [0.033, 3.601, 4.871], [9.147, 1.185, 10.452], [1.12, 9.366, 10.864], [9.701, 7.612, 8.797], [0.751, 0.396, 7.911], [3.56, 4.7, 8.477], [8.697, 1.977, 6.446], [6.361, 2.425, 8.637], [3.252, 6.75, 0.339], [5.837, 5.694, 3.057], [8.495, 8.281, 0.909], [8.44, 0.807, 3.396], [8.553, 9.349, 6.352], [8.661, 6.797, 4.082], [5.656, 3.646, 0.575], [4.004, 0.049, 6.619], [6.284, 6.856, 9.161], [8.503, 4.629, 10.247], [0.675, 1.173, 1.901], [7.504, 5.177, 6.706], [2.951, 3.802, 2.275], [0.561, 6.112, 2.148], [3.14, 8.652, 3.324], [4.009, 9.635, 9.572], [3.24, 1.632, 10.207], [8.895, 3.773, 2.524]], "O": [[2.991, 7.338, 6.191], [9.455, 1.768, 1.687], [0.737, 7.056, 7.684], [5.808, 8.654, 10.137], [1.971, 10.207, 6.177], [4.016, 4.468, 6.541], [1.586, 4.1, 8.68], [10.078, 5.165, 3.689], [4.424, 4.144, 3.99], [6.963, 3.191, 6.485], [4.371, 6.145, 9.608], [10.289, 8.212, 10.614], [4.482, 5.261, 1.431], [8.043, 0.924, 8.439], [9.162, 6.366, 7.136], [9.821, 8.253, 5.079], [1.301, 4.938, 5.921], [2.068, 5.323, 3.383], [7.319, 2.714, 10.563], [7.098, 7.479, 2.544], [5.895, 6.56, 7.126], [9.65, 3.822, 6.67], [9.008, 2.622, 4.273], [7.989, 6.744, 10.375], [10.341, 5.499, 9.448], [3.436, 1.54, 5.217], [2.04, 7.762, 1.705], [6.97, 4.707, 8.79], [1.633, 2.503, 0.551], [7.121, 4.494, 1.814], [0.197, 0.281, 9.903], [1.297, 8.302, 4.24], [10.535, 9.481, 7.358], [4.606, 9.557, 4.813], [4.236, 2.328, 1.432], [2.517, 8.255, 9.834], [5.42, 0.51, 9.736], [3.064, 10.707, 0.386], [4.809, 9.133, 2.148], [2.792, 0.444, 8.504], [7.269, 5.415, 4.608], [5.235, 1.553, 7.154], [9.902, 7.505, 2.402], [10.07, 4.652, 1.032], [0.439, 1.708, 6.25], [9.918, 2.956, 9.674], [8.116, 10.243, 0.058], [2.481, 10.848, 3.09], [8.119, 0.272, 5.485], [0.128, 10.093, 1.626], [10.699, 0.209, 4.029], [4.5, 6.935, 4.205], [4.913, 9.312, 7.594], [7.872, 8.742, 8.218], [6.955, 8.402, 5.224], [6.318, 0.417, 3.021], [1.845, 5.163, 0.649], [1.311, 2.548, 3.462], [4.492, 3.21, 9.637], [8.461, 9.638, 2.941]], "Sn": [[1.635, 0.865, 4.76], [0.569, 4.006, 10.464], [10.514, 9.202, 3.351], [1.094, 8.354, 6.264], [6.946, 10.155, 9.321], [5.04, 7.974, 6.051]]}}, "run_times": ["melt and quench on the learned potential PET-MAD-S 1.6, 6 runs (97 to 102 atoms): 11,558 to 18,679 s each on 4 vCPUs (AMD EPYC).", "r²SCAN response to a field in our DFT code, 4 runs (97 to 102 atoms): 29 to 35 s each on one H100."]}